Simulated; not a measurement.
{"formula": "Ag2MgSiTe4", "space_group": "I-42m", "property": "point defect", "of": {"defect": "Al on Si's site"}, "method": {"name": "r²SCAN+rVV10 supercell at one k-point, searched from several starting structures in PBEsol, corrected for its size, and set against HSE06's band edges", "program": "VASP 6.6.1, with our DFT code for the band edges and the permittivity, and pydefect 0.10.1 for the correction", "known_error": "Twenty-four acceptors' levels were 0.26 eV from measured ones on average, and mostly too deep; formation energies were 0.5 eV off for Schottky and Frenkel pairs, nearly all in halides, and a like calculation of neutral oxygen vacancies was 0.8 eV off."}, "notes": ["Charges from +1 to −1 were calculated, in a supercell of 48 atoms whose images lie 11.7 Å apart. There, at one mean-value k-point, away from Γ, VASP relaxed eight defect structures with PBEsol, and then, with r²SCAN+rVV10, the best at each charge that the defect held. A relaxation stops, often at its first step in the second functional, once it is predicted to gain under 4 meV more in the first or 8 meV in the second, and that gain is counted. One that runs out of steps may have up to 50 meV left. The size correction (after Kumagai and Oba) uses a static permittivity of 9.8 to 9.9 by axis.", "The remaining notes are on the crystal's structure and ground state.", "r²SCAN+rVV10 puts Cu's and Ag's filled d levels too high, so such a compound's gap is typically 0.6 to 1.1 eV too narrow, and can close.", "With spin–orbit coupling a gap in r²SCAN+rVV10 is usually too narrow, so it needn't be nearer the real one than the gap without."], "caution": "Some of these results are doubtful; see the notes after them.", "structure": {"cell": {"a": 6.27, "c": 12.535}, "sites": [["Ag", "4d", 0, 0.5, 0.25], ["Mg", "2a", 0, 0, 0], ["Si", "2b", 0, 0, 0.5], ["Te", "8i", 0.2297, 0.2297, 0.3799]], "relaxed_in": "r²SCAN+rVV10", "starting_structure": "a calculated one, made by putting other elements into a structure from the Materials Project or the Crystallography Open Database and relaxing it with the learned potential PET-OMat"}, "values": {"host_band_gap_eV": 1.42, "stable_charges": [0, -1], "transition_levels": [{"charges": "0/-1", "above_valence_band_eV": 0.13, "below_conduction_band_eV": 1.29, "kind": "probably a shallow acceptor"}], "formation_energy_with_fermi_level_at_valence_band_top_eV": {"0": 0.6, "-1": 0.72}, "formation_energy_with_fermi_level_in_mid_gap_eV": 0.01, "growth_for_these_energies": {"favours_the_defect": "most", "chemical_potentials_from_elements_at_0_K_eV": {"Al": -1.34, "Si": -0.11}, "in_equilibrium_with": ["the phases into which the crystal would decompose, in its place", "solid MgTe from the Materials Project", "solid MgTe₂ from the Materials Project", "solid Si₂Te₃ from our own calculations", "solid Ag₈SiTe₆ from Alexandria", "solid AgAlSiTe₄ from our own calculations"]}, "unpaired_electrons": {"0": 1, "-1": 0}}, "ground_state": {"method": "r²SCAN+rVV10", "program": "our DFT code", "energy_above_hull_meV_per_atom": 30, "magnetic_order": "none"}, "notes_on_the_results": {"notes": ["Aligned by the mean electrostatic potential, HSE06's valence-band top lies 0.31 eV below r²SCAN+rVV10's, and its conduction-band bottom 0.14 eV above r²SCAN+rVV10's, whose gap is 0.97 eV with the supercell's settings. These values leave out spin–orbit coupling, which narrows the ground state's gap by 0.18 eV. Unless it is said below, a deep level stays put while those edges move, so its depth changes by that edge's shift.", "At a charge of 0 the hole has a wide orbital made of the band's own states, so that hole's energy is counted from the valence-band top, and moves with it from r²SCAN to HSE06.", "At a charge of −1, it has 4 Te at 2.61 Å, where Si had 4 Te at 2.53 Å. At a charge of 0, with one unpaired electron, it has 4 Te at 2.61 Å, where Si had 4 Te at 2.53 Å.", "These energies put the crystal 30 meV per atom above its competing phases of other formulas, which is within the functional's error, so it is taken as level with them, which narrows the chemical potentials' range or fixes them.", "With the Fermi level less than 0.70 eV below the conduction-band bottom its energy is below zero, so it would form until it had pushed the Fermi level back.", "The level (0/−1) is probably shallow, since nearly all of its depth is the correction for the cell's size. Only the nearest neighbours are listed, so longer bonds may be left out."]}, "run_times": {"this_property": ["Our DFT code, r²SCAN single point, 2 runs (8 atoms): 10 s (36 k-points) and 12 s (147 k-points) on 4 vCPUs (AMD EPYC).", "Our DFT code, r²SCAN single point with band energies, 2 runs (8 atoms, 36 k-points): 12 s (bands at 17 k-points) and 16 s (bands at 39 k-points) on 4 vCPUs (AMD EPYC).", "Our DFT code, HSE06 single point with band energies (8 atoms, 75 k-points, bands at 3 k-points): 78 s on 16 vCPUs (AMD EPYC).", "Our DFT code, r²SCAN single point with band energies (8 atoms, 75 k-points, bands at 4 k-points): 12 s on 4 vCPUs (Intel Xeon Platinum 8488C).", "Our DFT code, r²SCAN DFPT Γ-point phonons, permittivity and Born charges with their ground state (8 atoms, 5×5×5 k-mesh, 7×7×7 k-mesh for the density and further k-points of its own for the field's response): 4.6 min on 4 vCPUs (Intel Xeon 6975P-C).", "pydefect, finite-size charge corrections, 7 runs: 2 to 3 s each on 4 vCPUs (AMD EPYC), summing to 17 s.", "Its runs, timed or not, include those on the perfect crystal, and any on an element, but not those behind its hull of competing phases."]}}